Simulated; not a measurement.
{"material": "amorphous Zr₅₀Mo₃₈N₁₂", "nominal_atomic_percent": {"Mo": 38.0, "N": 12.0, "Zr": 50.0}, "how_its_cells_were_made": "The learned potential PET-MAD-S 1.6 cooled 6 melts of about 100 atoms (starting temperature 3500 to 3900 K) at 77 to 86 K/ps, with its pressure corrected to DFT's, to 45% of their starting temperature, and then to 300 K in a few ps. VASP, in r²SCAN at one k-point, without spin, then relaxed each glass's atoms and volume at 0 K. Springs keep nitrogen atoms from pairing while a cell is hot, so a real melt might lose that nitrogen as gas. So fast a quench leaves more disorder than a real glass has, and the composition may really crystallise or unmix.", "cell": "Number 5 of 6. One cell's values scatter about the glass's.", "atoms_in_the_cell": {"Mo": 38, "N": 12, "Zr": 50}, "structure": {"method": "A learned potential's quench, relaxed in r²SCAN by VASP.", "cubic_cell_side_angstrom": 12.215, "positions_angstrom": {"Mo": [[2.51, 3.83, 11.81], [11.38, 10.15, 3.8], [2.72, 11.47, 11.41], [9.12, 5.03, 4.98], [5.73, 11.09, 11.45], [2.55, 1.87, 3.69], [12.16, 2.15, 1.57], [9.65, 2.48, 1.51], [5.72, 4.33, 11.84], [5.7, 3.36, 8.86], [4.18, 5.78, 1.11], [0.33, 10.58, 6.57], [9.77, 2.64, 6.57], [2.68, 7.64, 2.9], [2.31, 1.21, 1.33], [0.53, 0.22, 3.87], [10.39, 8.64, 5.64], [2.71, 9.63, 7.88], [6.86, 3.64, 5.73], [4.03, 3.32, 1.83], [10.13, 1.3, 11.58], [3.36, 7.29, 8.91], [5.43, 10.47, 6.77], [5.1, 7.42, 2.84], [5.98, 8.5, 8.25], [5.4, 2.78, 3.84], [1.05, 11.31, 9.26], [10.33, 0.29, 2.53], [4.76, 9.84, 3.87], [10.4, 10.42, 11.12], [1.43, 9.18, 4.75], [8.36, 4.28, 7.72], [4.13, 5.13, 10.11], [4.28, 9.93, 9.79], [2.42, 5.57, 7.39], [1.1, 5.52, 9.53], [9.87, 9.64, 1.25], [9.31, 2.83, 9.61]], "N": [[4.9, 0.36, 6.61], [0.31, 1.12, 8.91], [12.21, 6.03, 0.98], [7.16, 7.31, 2.76], [6.58, 10.26, 4.95], [10.64, 7.49, 7.6], [8.1, 9.16, 8.52], [6.16, 0.68, 0.21], [1.03, 3.53, 10.28], [8.81, 6.52, 11.07], [11.71, 9.18, 0.09], [2.1, 11.61, 7.49]], "Zr": [[8.84, 4.36, 11.83], [6.81, 9.28, 1.48], [6.02, 0.14, 4.76], [8.16, 11.83, 0.53], [0.77, 1.44, 10.98], [8.4, 10.67, 3.58], [6.77, 2.41, 1.38], [8.09, 10.22, 6.58], [8.43, 2.01, 4.13], [11.04, 5.47, 6.58], [11.72, 3.24, 8.67], [6.77, 8.02, 4.92], [5.38, 5.57, 7.2], [7.48, 6.6, 0.68], [1.89, 6.55, 12.01], [4.34, 1.72, 11.45], [7.12, 1.75, 10.65], [3.98, 0.22, 8.57], [11.4, 2.77, 4.24], [2.67, 3.09, 8.84], [3.72, 7.97, 5.86], [10.37, 6.19, 9.41], [0.64, 6.53, 4.64], [3.56, 9.33, 0.73], [10.29, 12.19, 5.66], [5.15, 7.65, 11.27], [7.14, 5.05, 3.16], [8.13, 8.62, 10.65], [10.53, 5.09, 2.34], [1.43, 4.64, 2.24], [1.55, 3.76, 5.64], [2.24, 10.81, 2.68], [8.45, 7.25, 7.32], [10.59, 7.21, 12.13], [10.39, 9.53, 8.47], [4.24, 2.42, 6.32], [9.3, 7.65, 3.16], [0.6, 7.85, 7.5], [10.43, 0.4, 8.86], [0.07, 11.27, 0.74], [3.07, 11.59, 5.53], [3.95, 5.17, 4.23], [7.13, 1.27, 7.35], [4.87, 12.18, 1.88], [7.14, 5.82, 9.77], [7.47, 11.16, 9.35], [0.99, 8.99, 10.7], [0.82, 1.09, 6.84], [11.84, 4.29, 11.82], [0.25, 8.15, 1.95]]}}, "density": {"method": "The volume that VASP's r²SCAN gave after the learned potential's quench.", "known_error": "Against 31 measured amorphous metals it was 3% high on average, and its root-mean-square error in a change was 9%.", "g_per_cm3": 7.63}, "resistivity": {"method": "Calculated by the Kubo–Greenwood formula, in r²SCAN without spin, by our plane-wave PAW DFT code, at 500 eV on a shifted 3×3×3 mesh. The formula's delta function is broadened to a half-width of 0.1 eV at 1/e of its height. The conductivity is averaged over the axes. The structure is VASP's relaxed one, with no thermal motion, so the temperature enters only by the Fermi function. Spin–orbit coupling, localisation beyond the cell, and a real sample's impurities, voids and surfaces are left out.", "known_error": "It narrowly missed our bar on 93 measured amorphous metals with under 40% of Mn, Fe and Co. It was about 10% low on average, and the root-mean-square error of the logarithm was 26% (32% among films), against 53% for one constant. By a split made afterwards, the 71 that are based on transition metals give 21% against 28%, with 83% of clearly different pairs in the right order, where our bar is 85%. All ten that measure over 300 µΩ cm came out at 0.4 to 0.7 of that. Only one of the 93 held nitrogen, and none was a boride or phosphide of an early transition metal.", "cautions": ["Some of these results are doubtful; see the notes after them."], "at_300_k_microohm_cm": 153.0, "at_other_broadenings_microohm_cm": {"0.05 eV": 155.0, "0.2 eV": 151.0, "0.4 eV": 146.0}, "notes_on_the_results": {"cautions": ["In this cell, Bragg reflections are stronger than in most of our glasses, and such partial order can lower the resistivity.", "Among the checked alloys that were calculated at 100 to 200 µΩ cm, one constant did as well as this method (22%), so a small difference from another such alloy may not be real."]}}, "density_of_states": {"method": "Our sums over the same levels, in r²SCAN without spin, by our plane-wave PAW DFT code, each broadened by exp(−x²/s²) with s = 0.15 eV, and counting both spins.", "known_error": "It wasn't checked against measurements. A measured Sommerfeld coefficient is larger than the bare one, by the electrons' coupling to vibrations and spins.", "at_the_fermi_level_per_ev_and_atom": 0.8}, "run_times": ["r²SCAN ground state and Kubo–Greenwood sums in our DFT code (100 atoms): 313 s on 16 vCPUs (AMD EPYC)."]}